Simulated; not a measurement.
{"formula": "BiTaO4", "space_group": "P-1", "property": "lattice thermal conductivity", "of": {"temperature_K": 300}, "method": {"name": "the phonons' Boltzmann equation with three-phonon, four-phonon and isotope scattering, and wave-like tunnelling between branches, on forces from r²SCAN", "program": "The DFT code, phono3py 4.13 and FourPhonon 1.3, with our own scripts for the force constants", "known_error": "In our test of r²SCAN near 300 K on 44 crystals that are bonded in three dimensions, it lay typically 13% above single crystals' measured values and 50% above polycrystals', and one in ten was off by a factor of 2."}, "notes": ["The crystal is taken as perfectly ordered, and any mixing of its elements on one kind of site, as in a solid solution, would usually lower the conductivity, and greatly if their masses differ widely.", "The conductivity is a mean over directions, for the perfect lattice as it is at 0 K, whether or not that survives to this temperature.", "The force constants were fitted to the forces in 142 randomly displaced supercells, with Born charges found by perturbation theory with r²SCAN.", "The strongest bonds set the cubic forces' share, which says little of a loosely held atom.", "The carriers' medians are weighted by the heat that each mode carries, and that of the free path needn't be the product of the other two. These medians follow whichever modes still carry the heat, so more scattering can raise them.", "Branches are counted from the lowest at each wavevector.", "The phonons' mesh has 225 wavevectors, and a listed mode's share of the heat is that of all its equivalent wavevectors together. The modes nearest Γ also stand for the longer waves that the mesh misses, so their shares, and those of the lowest frequencies, depend on the mesh.", "Tunnelling between branches is in the conductivity, and is left out of the shares of the heat and of the medians.", "The grains' walls are taken to scatter every phonon. The values by axis within one grain have the bulk crystal's tunnelling.", "An element's sites are numbered in the order in which the structure lists them.", "Wavevectors q are in the reciprocal axes of the conventional cell.", "The vibrations are calculated without spin–orbit coupling, which can shift them with such heavy atoms.", "The remaining notes are on the crystal's structure and ground state.", "A real form can lie above another if it is made at high pressure or temperature. DFT can also misrank two forms, as r²SCAN puts rutile above anatase, and hcp Co above bcc.", "With spin–orbit coupling a gap in r²SCAN is usually too narrow, so it needn't be nearer the real one than the gap without."], "caution": "The crystal's structure or ground state is in some doubt; see the notes after the results.", "structure": {"cell": {"a": 5.59, "b": 7.694, "c": 7.805, "alpha": 102.68, "beta": 90.16, "gamma": 93.5}, "sites": [["Bi", "2i", 0.2136, 0.1664, 0.384], ["Bi", "2i", 0.2678, 0.1187, 0.8789], ["Ta", "2i", 0.2585, 0.675, 0.3097], ["Ta", "2i", 0.2752, 0.6568, 0.8083], ["O", "2i", 0.0449, 0.8479, 0.8551], ["O", "2i", 0.0629, 0.8928, 0.3271], ["O", "2i", 0.0575, 0.4556, 0.781], ["O", "2i", 0.2075, 0.6705, 0.5493], ["O", "2i", 0.3408, 0.6838, 0.0531], ["O", "2i", 0.4253, 0.4522, 0.2705], ["O", "2i", 0.4559, 0.1662, 0.6359], ["O", "2i", 0.4893, 0.1058, 0.1783]], "relaxed_in": "r²SCAN", "starting_structure": "a calculated one from the Materials Project"}, "values": {"conductivity_W_per_m_K": 2.1, "conductivity_by_axis_W_per_m_K": {"a": 2.0, "b": 1.8, "c": 2.4}, "principal_conductivities_W_per_m_K": [1.8, 2.0, 2.4], "isotopically_pure_conductivity_W_per_m_K": 2.1, "conductivity_in_100_nm_grains_W_per_m_K": 1.8, "conductivity_by_axis_within_one_100_nm_grain_W_per_m_K": {"a": 1.7, "b": 1.6, "c": 2.2}, "frequency_below_which_heat_is_carried_in_100_nm_grains_cm-1": {"50%": 69, "90%": 346}, "percent_of_heat_by_the_lowest_three_branches_in_100_nm_grains": 45, "lattice_thermal_diffusivity_mm2_per_s": 0.85, "isochoric_heat_capacity_MJ_per_m3_K": 2.42, "heat_carriers": {"median_free_path_nm": 7.3, "median_speed_km_per_s": 2.0, "median_lifetime_ps": 4.3, "percent_of_heat_capacity_that_carries_half_the_heat": 1.3}, "frequency_below_which_heat_is_carried_cm-1": {"50%": 48, "90%": 311}, "percent_of_heat_by_frequency_cm-1": {"0 to 100": 70, "100 to 200": 13, "200 to 300": 7, "300 to 400": 4, "400 to 500": 1, "500 to 600": 1, "over 600": 4}, "percent_of_heat_by_branch": {"1": 22, "2": 20, "3": 12, "4": 2, "5": 1, "6": 1, "7 to 72": 42}, "modes_that_carry_the_most_heat": [{"branch": 3, "at": "q = (1/9, 0, 0)", "equivalent_wavevectors": 2, "frequency_cm-1": 31, "speed_km_per_s": 4.5, "lifetime_ps": 14, "percent_of_heat": 3.1}, {"branch": 3, "at": "q = (0, 1/5, 0)", "equivalent_wavevectors": 2, "frequency_cm-1": 37, "speed_km_per_s": 3.6, "lifetime_ps": 14, "percent_of_heat": 3.0}, {"branch": 2, "at": "q = (1/9, 0, 0)", "equivalent_wavevectors": 2, "frequency_cm-1": 19, "speed_km_per_s": 2.7, "lifetime_ps": 29, "percent_of_heat": 2.4}, {"branch": 1, "at": "q = (0, 0, 1/5)", "equivalent_wavevectors": 2, "frequency_cm-1": 18, "speed_km_per_s": 2.0, "lifetime_ps": 32, "percent_of_heat": 2.1}, {"branch": 1, "at": "q = (1/9, 0, 0)", "equivalent_wavevectors": 2, "frequency_cm-1": 16, "speed_km_per_s": 2.6, "lifetime_ps": 27, "percent_of_heat": 2.1}, {"branch": 1, "at": "q = (1/9, 0, −1/5)", "equivalent_wavevectors": 2, "frequency_cm-1": 26, "speed_km_per_s": 2.4, "lifetime_ps": 28, "percent_of_heat": 2.0}, {"branch": 2, "at": "q = (1/9, −1/5, 0)", "equivalent_wavevectors": 2, "frequency_cm-1": 28, "speed_km_per_s": 2.3, "lifetime_ps": 26, "percent_of_heat": 1.9}, {"branch": 2, "at": "q = (0, 0, 1/5)", "equivalent_wavevectors": 2, "frequency_cm-1": 24, "speed_km_per_s": 2.4, "lifetime_ps": 19, "percent_of_heat": 1.7}], "heat_capacity_weighted_anharmonic_linewidth_percent_of_frequency": 4.0, "cubic_forces_at_classical_thermal_displacements_percent_of_harmonic": 14, "four_phonon_percent_of_heat_carrying_phonons_scattering": 13, "tunnelling_percent_of_conductivity": 32}, "ground_state": {"method": "r²SCAN", "program": "dft", "energy_above_hull_meV_per_atom": 9, "magnetic_order": "none"}, "notes_on_the_results": {"notes": ["The direction of the lowest principal value lies 16° from the normal to a and c.", "The conductivity would be 12% higher without four-phonon scattering, and unchanged in the relaxation-time approximation.", "Our own correction for the longest sound waves, which phono3py's mesh samples poorly, gives 10% of the conductivity.", "Tunnelling isn't calculated again for the mean values without four-phonon scattering, with one isotope of each element and in grains, but is held at 0.65 W/(m K).", "By the fitted force constants, the lowest optical mode at Γ is 48 cm⁻¹, with 79% of its kinetic energy on Bi (48% on Bi1 and 32% on Bi2) and 16% on Ta; and the lowest mode of the waves that double the cell, at q = (0, 0, 1/2), is 38 cm⁻¹, with 57% of its kinetic energy on Bi (37% on Bi2 and 20% on Bi1) and 34% on Ta (21% on Ta1 and 14% on Ta2). Under 40 cm⁻¹ the fit can be off by tens of cm⁻¹, and can hide a weak instability.", "A separate calculation of its harmonic spectrum, by frozen waves, found no imaginary mode at its own wavevectors.", "The remaining notes are on the crystal's structure and ground state.", "The crystal lies 9 meV per atom above another structure of this formula, a measured one (COD 1532721) in space group Pnna.", "Without spin–orbit coupling, a wide gap in r²SCAN of an oxide of Bi is typically within about 10% of the measured edge of absorption."]}, "run_times": {"this_property": ["Drawing of randomly displaced supercells: 4 s on 4 vCPUs (Intel Xeon).", "r²SCAN single point, 146 runs: from 10 s (72 atoms, 4 k-points) to 46 s (120 atoms, 2×2×2 k-mesh) on 16 vCPUs, summing to 50 min.", "r²SCAN DFPT permittivity and Born charges with their ground state (24 atoms, 36 k-points, further k-points of its own for the field's response): 42 s on 16 vCPUs (AMD EPYC).", "phono3py and FourPhonon, phonon Boltzmann transport with three-phonon scattering and randomly sampled four-phonon processes, after a fit of force constants to given forces (24 atoms, 225 three-phonon q-points): 22 min on 16 vCPUs (AMD EPYC).", "Together these used 19 vCPU-hours."]}}